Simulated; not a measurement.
{"formula": "Sr2YMoO6", "space_group": "C2/m", "property": "phonon spectrum", "method": {"name": "harmonic phonons by finite displacements in r²SCAN+U", "program": "Our DFT code for the forces and phonopy 4.13 for the interpolation, with our own scripts for the force constants and sums", "known_error": "In our tests of r²SCAN, 11 of 136 crystals with a measured structure had an imaginary mode, and in 7 crystals whose lowest mode was at 20i to 73i cm⁻¹, VASP's lay within 9 cm⁻¹ of it."}, "notes": ["The force constants are from frozen waves at 8 distinct wavevectors, on a superlattice that is at least 11 Å across.", "Its magnetic state has less symmetry than its space group, as has any distortion that comes with it, which can split modes, and where it makes two kinds of one named point, the softer is listed.", "The LO–TO splitting is from Born charges and ε∞ found by perturbation theory in our DFT code with PBEsol+U, on the crystal as relaxed in PBEsol+U, with a U of 4.38 eV on Mo, so the longitudinal modes and the highest frequency are less sure than the rest.", "The zone's boundary is listed only where a wave doubles the cell.", "The dispersion's lines are in the reciprocal axes of the conventional cell, and run from Γ up to the wave that doubles the primitive cell. A point with * is interpolated, which is least sure for the lowest branches, and can make a real mode imaginary. At ζ = 0 the longitudinal modes have their shift for that direction. The moments make some equivalent directions unlike. Each line is only one of those, and its indices don't say which.", "A negative frequency is an imaginary one.", "Wavevectors q are in the reciprocal axes of the conventional cell.", "The remaining notes are on the crystal's structure and ground state.", "The gap in r²SCAN+U may be too narrow, but a U on Mo or W can also open a gap in a crystal that is really a metal.", "r²SCAN+U can choose the wrong magnetic order, or give one to a crystal that really has none.", "A U can give moments to a compound with one d electron that really has none, as it does the metal SrVO₃, and VO₂, whose ions really pair."], "caution": "Some of these results are doubtful; see the notes after them.", "values": {"has_imaginary_modes": true, "most_imaginary_frequency_cm-1": -57, "most_imaginary_at": "q = (1, 0, 0)", "highest_frequency_cm-1": 790, "optical_frequencies_at_gamma_cm-1": [84, 86, 119, 132, 136, 148, 149, 171, 182, 192, 232, 238, 257, 260, 301, 331, 336, 348, 359, 363, 404, 502, 523, 535, 556, 573, 789], "frequencies_at_zone_boundary_cm-1": {"q = (1, 0, 0)": [-57, 66, 72, 112, 119, 121, 129, 138, 138, 163, 180, 185, 215, 256, 270, 285, 296, 299, 311, 348, 365, 386, 423, 430, 496, 516, 566, 578, 707, 772], "q = (1, 0, 1/2)": [45, 79, 82, 84, 89, 111, 114, 150, 191, 193, 198, 200, 209, 212, 234, 255, 291, 316, 331, 338, 360, 370, 414, 442, 528, 538, 553, 558, 736, 767], "q = (1/2, 1/2, 0)": [47, 70, 95, 97, 115, 120, 140, 148, 190, 191, 198, 198, 226, 242, 242, 250, 270, 303, 322, 349, 363, 368, 404, 416, 534, 536, 541, 567, 741, 769], "q = (0, 0, 1/2)": [51, 76, 78, 93, 107, 110, 122, 147, 166, 183, 197, 206, 207, 226, 242, 269, 278, 302, 331, 334, 339, 348, 432, 441, 524, 540, 549, 556, 742, 778], "q = (1/2, 1/2, 1/2)": [68, 84, 95, 98, 114, 117, 127, 135, 151, 163, 185, 209, 219, 236, 244, 250, 262, 298, 306, 334, 373, 380, 414, 442, 506, 519, 543, 561, 698, 776]}, "dispersion_cm-1": {"(ζ, 0, 0)": {"ζ = 0": [0, 0, 0, 84, 86, 119, 132, 147, 148, 149, 172, 182, 232, 236, 257, 260, 266, 325, 331, 345, 359, 363, 396, 404, 502, 525, 556, 573, 726, 789], "ζ = 1/2*": [-43, 69, 81, 102, 115, 117, 132, 139, 156, 164, 176, 195, 214, 253, 265, 266, 272, 312, 323, 344, 364, 384, 409, 419, 510, 533, 560, 588, 737, 785], "ζ = 1": [-57, 66, 72, 112, 119, 121, 129, 138, 138, 163, 180, 185, 215, 256, 270, 285, 296, 299, 311, 348, 365, 386, 423, 430, 496, 516, 566, 578, 707, 772]}, "(0, ζ, 0)": {"ζ = 0": [0, 0, 0, 84, 119, 132, 136, 147, 148, 149, 171, 192, 201, 232, 238, 257, 282, 301, 336, 348, 359, 363, 381, 404, 523, 535, 556, 573, 685, 789], "ζ = 1/2*": [58, 71, 98, 102, 110, 122, 137, 149, 157, 171, 202, 215, 218, 239, 242, 259, 278, 281, 309, 343, 357, 382, 407, 419, 518, 530, 534, 568, 703, 773], "ζ = 1": [-57, 66, 72, 112, 119, 121, 129, 138, 138, 163, 180, 185, 215, 256, 270, 285, 296, 299, 311, 348, 365, 386, 423, 430, 496, 516, 566, 578, 707, 772]}, "(0, 0, ζ)": {"ζ = 0": [0, 0, 0, 84, 86, 119, 132, 139, 148, 149, 173, 182, 214, 232, 257, 260, 272, 307, 331, 343, 359, 363, 404, 413, 502, 524, 556, 573, 720, 789], "ζ = 1/4*": [30, 61, 85, 99, 109, 120, 129, 137, 148, 149, 161, 191, 219, 238, 249, 263, 283, 300, 324, 331, 356, 360, 419, 427, 509, 529, 556, 569, 727, 788], "ζ = 1/2": [51, 76, 78, 93, 107, 110, 122, 147, 166, 183, 197, 206, 207, 226, 242, 269, 278, 302, 331, 334, 339, 348, 432, 441, 524, 540, 549, 556, 742, 778]}}, "density_of_states": {"bin_width_cm-1": 40, "percent_of_modes": [1, 5, 12, 10, 9, 8, 9, 6, 8, 4, 5, 1, 3, 7, 3, 0, 0, 2, 2, 3], "percent_imaginary": 0.3}, "mean_frequency_cm-1": null, "zero_point_energy_meV_per_atom": null, "vibrational_entropy_J_per_K_mol_atoms": null, "isochoric_heat_capacity_J_per_K_mol_atoms": null}, "structure": {"cell": {"a": 9.956, "b": 5.865, "c": 5.883, "beta": 125.62}, "sites": [["Sr", "4i", 0.2477, 0, 0.7316], ["Y", "2a", 0, 0, 0], ["Mo", "2d", 0, 0.5, 0.5], ["O", "4i", 0.2726, 0, 0.1864], ["O", "8j", 0.049, 0.2604, 0.3128]], "relaxed_in": "r²SCAN+U (U = 2.7 eV on Mo)", "starting_structure": "a calculated one, made by putting other elements into a structure from the Materials Project or the Crystallography Open Database and relaxing it with the learned potential PET-OMat"}, "ground_state": {"method": "r²SCAN+U", "program": "our DFT code", "energy_above_hull_meV_per_atom": 0, "magnetic_order": "antiferromagnetic"}, "notes_on_the_results": {"notes": ["There are imaginary modes at 1 of the 8 wavevectors that were calculated. The lowest calculated mode is 57i cm⁻¹ at the zone-boundary point q = (1, 0, 0). It has 56% of its kinetic energy on Sr and 44% on O, and moves the atoms mostly along b. O moves furthest. So the crystal would distort at 0 K, unless zero-point motion prevents it. Heat can make such a structure stable, which harmonic phonons can't show.", "The optical frequencies at Γ are without the shift of the longitudinal modes, which takes none above the highest.", "The sums over the modes don't count as values, since they need every mode to be real. With every imaginary mode, which is 0.3% of all, taken as a real one of the same size, the sums over the zone give a mean frequency of 299 cm⁻¹, a zero-point energy of 55.5 meV per atom, and at 298 K an entropy of 23.9 and a heat capacity of 20.4 J/(K·mol of atoms). The lowest gap in the spectrum runs from 446 to 496 cm⁻¹.", "The forces are those of its calculated antiferromagnetic order at 0 K."]}, "run_times": {"this_property": ["Our DFT code, r²SCAN+U single point, 151 runs (spin-polarised): from 19 s (20 atoms, 96 k-points) to 2.0 min (40 atoms, 48 k-points) on 16 vCPUs (AMD EPYC), summing to 3.2 h.", "Our DFT code, PBEsol+U single point, 4 runs (20 atoms, spin-polarised): from 11 s (24 k-points, light settings) to 18 s (36 k-points) on 4 vCPUs (AMD EPYC), summing to 58 s.", "Our DFT code, PBEsol+U single point (20 atoms, 150 k-points, spin-polarised): 23 s on 16 vCPUs (AMD EPYC).", "Our DFT code, PBEsol+U search for the lowest filling of the orbitals, 2 runs (20 atoms, 8 k-points, spin-polarised, light settings): 10 to 39 s each on 4 vCPUs (AMD EPYC).", "Our DFT code, PBEsol+U relaxation (20 atoms, 36 k-points, spin-polarised, 9 steps): 24 s on 16 vCPUs (AMD EPYC).", "Our DFT code, PBEsol+U single point with band energies, 2 runs (20 atoms, 150 k-points, spin-polarised): 36 s (bands at 53 k-points) and 45 s (bands at 131 k-points) on 16 vCPUs (AMD EPYC).", "Our DFT code, PBEsol+U DFPT permittivity and Born charges with their ground state (20 atoms, 90 k-points, further k-points of its own for the field's response, spin-polarised): 2.7 min on 16 vCPUs (AMD EPYC).", "phonopy, phonon spectrum and thermal properties from given force constants (10 atoms): 6 s on 4 vCPUs (AMD EPYC).", "phonopy, phonon density of states from given force constants (10 atoms): 3 s on 4 vCPUs (AMD EPYC).", "phonopy, phonon dispersion from given force constants (10 atoms): 2 s on 4 vCPUs (AMD EPYC).", "Together these used 53 vCPU-hours."]}}